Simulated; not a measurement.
{"material": "amorphous Si₃₇As₃₃Se₃₀", "family": "selector and phase-change alloys", "design": {"base": "Se", "second": "Si", "second_percent": 37, "third": "As", "third_percent": 33, "fourth": null, "fourth_percent": 0}, "nominal_atomic_percent": {"As": 33.0, "Se": 30.0, "Si": 37.0}, "method": "One cell of this glass, which learned potentials quenched from the melt and DFT then relaxed. One cell's values scatter about the glass's. The melts were cooled under a load, which was chosen to bring six trial glasses near their measured densities. So fast a quench leaves more disorder than a real glass has, and the composition may really crystallise or unmix. VASP then calculated the cells in r²SCAN+rVV10 at one k-point, without spin. A cell counts as relaxed if no force is over 0.15 eV/Å. A learned potential proposes how the ions follow a strain or a field, and directions in which it slides are pinned. That can leave one cell's modulus a fifth too high. The moduli are Voigt's averages, an upper bound. Neighbours are counted within 0.4 Å of the sum of their covalent radii but not across four-membered rings, and their means are over the atoms. The mean bond length averages each kind of bond's median. The formation energy is from the elements' crystals and molecules, whose runs had their own cutoff and k-meshes, with no correction. The electrons' responses are plain r²SCAN's. The spectrum is of independent electrons on a finer mesh, with the empty bands raised by HSE06's shift. Tauc's line is fitted where α is 100,000 to 400,000 per cm. The index is at 1550 nm, from that spectrum alone. The index leaves out the defects' absorption, below the Tauc gap or under 0.25 eV in r²SCAN. A nearly gapless cell's index can be a fifth from the others'.", "check_against_measurements": {"summary": "Against measurements on chalcogenide films and glasses, this method's mean error, and its root-mean-square error in a change, were: density 3% low and 4% (32 cases, and 1 with no value); Young's modulus 14% low and 20% (32 cases); index 7% high and 11% (18 cases); dielectric constant κ 4% high and 24% (8 cases, and 2 with no value); Tauc gap 22% low and 29% (27 cases). Over amorphous materials of all sorts, they were 1% high and 2% for 50 bond lengths, and 1% high and 13% for 53 coordination numbers. Between like materials the Tauc gap did no better than predicting no change. There were too few cases to judge dielectric constant κ. No formation energy or thermal conductivity was compared.", "properties": {"density": {"bar": "met", "least_change_taken_as_resolved": "10%"}, "Young's modulus": {"bar": "missed, with an error in a change of 20%, against a bar of 13% and 44% for predicting no change", "least_change_taken_as_resolved": "22%"}, "refractive index": {"bar": "missed, with an error in a change of 11%, against a bar of 3.5% and 22% for predicting no change", "least_change_taken_as_resolved": "13%"}, "mean bond length": {"bar": "missed, with an error in a change of 2.7% among films, against a bar of 2% and 22% for predicting no change", "least_change_taken_as_resolved": "4%"}, "mean coordination number": {"bar": "missed, with an error in a change of 13% (15% among films), against a bar of 10% and 69% for predicting no change", "least_change_taken_as_resolved": "17%"}}, "failed": {"Tauc gap, between like materials": "an error in a change of 29%, against a bar of 9% and 24% for predicting no change"}}, "atoms_in_the_cell": {"As": 32, "Se": 29, "Si": 36}, "density_g_per_cm3": 3.72, "youngs_modulus_gpa": 35.062, "mean_coordination": 3.072, "mean_bond_length_angstrom": 2.369, "formation_energy_ev_per_atom": -0.136, "static_dielectric_constant": 9.119, "refractive_index": 2.852, "tauc_gap_ev": 1.708, "bulk_modulus_gpa": 24.342, "shear_modulus_gpa": 13.914, "electronic_dielectric_constant": 7.5, "hse06_gap_between_levels_at_gamma_ev": 1.62, "failures": [], "structure_from_the_learned_potential": {"cubic_cell_side_angstrom": 13.593, "positions_angstrom": {"As": [[1.751, 1.7, 10.473], [13.225, 5.148, 9.899], [3.572, 0.063, 6.097], [8.435, 10.242, 4.069], [5.467, 6.627, 5.284], [3.751, 12.854, 8.962], [7.595, 7.319, 2.17], [5.592, 10.349, 10.997], [6.837, 10.961, 7.314], [10.228, 2.446, 2.829], [3.078, 10.67, 8.033], [10.572, 12.252, 4.32], [8.993, 5.422, 2.707], [3.282, 7.392, 6.225], [13.445, 10.317, 6.316], [12.326, 7.141, 2.324], [13.015, 1.59, 11.268], [4.291, 12.052, 0.997], [3.253, 11.243, 5.645], [5.643, 6.88, 12.148], [12.149, 2.972, 9.419], [11.459, 10.789, 1.039], [10.773, 0.231, 8.027], [5.488, 4.317, 2.179], [10.043, 11.504, 7.952], [6.157, 13.103, 8.326], [12.322, 8.039, 12.282], [3.504, 11.661, 11.101], [10.871, 4.806, 13.402], [8.824, 8.314, 0.361], [9.845, 8.541, 5.34], [4.046, 1.018, 3.885]], "Se": [[6.893, 1.415, 1.411], [2.145, 5.047, 3.604], [6.503, 0.394, 11.842], [1.313, 0.559, 6.671], [6.113, 9.544, 3.797], [3.986, 7.546, 1.827], [1.132, 10.085, 2.688], [13.48, 6.271, 6.408], [2.403, 7.904, 9.916], [5.923, 7.591, 8.659], [8.869, 9.46, 10.878], [6.302, 4.384, 5.849], [1.6, 1.33, 0.83], [2.333, 8.946, 13.111], [4.021, 3.613, 13.036], [10.45, 12.893, 11.557], [7.594, 0.715, 5.196], [7.588, 3.879, 12.604], [9.898, 2.787, 10.309], [7.929, 11.72, 0.593], [2.769, 3.604, 6.867], [10.405, 3.721, 6.353], [11.887, 8.316, 8.651], [13.514, 11.543, 9.898], [0.668, 5.019, 0.206], [5.468, 3.638, 9.504], [13.163, 3.417, 4.201], [9.392, 6.257, 9.906], [11.357, 0.949, 1.353]], "Si": [[2.909, 1.508, 12.566], [12.117, 13.34, 10.04], [11.348, 2.206, 4.893], [10.906, 7.168, 0.404], [11.917, 5.06, 5.22], [3.779, 6.855, 8.449], [12.186, 10.556, 8.312], [0.201, 12.577, 5.508], [11.607, 10.104, 4.796], [10.668, 8.071, 10.57], [12.734, 5.658, 12.187], [11.991, 12.626, 2.45], [5.569, 11.163, 5.319], [0.715, 12.305, 3.171], [5.272, 9.823, 8.673], [12.509, 9.476, 2.717], [7.972, 1.992, 3.346], [9.189, 11.596, 10.18], [1.974, 5.486, 5.803], [7.247, 4.2, 3.778], [5.684, 4.578, 11.572], [9.228, 10.223, 1.738], [5.956, 13.134, 4.14], [10.647, 6.658, 3.959], [1.725, 4.106, 10.355], [2.714, 13.428, 2.252], [5.781, 6.383, 0.973], [6.899, 12.249, 10.374], [4.262, 5.897, 3.374], [2.353, 5.144, 12.31], [9.491, 4.667, 11.516], [11.758, 0.065, 5.821], [4.427, 13.281, 12.531], [6.378, 12.825, 1.879], [3.434, 4.578, 8.826], [3.236, 7.315, 12.013]]}}, "structure_relaxed_by_dft": {"cubic_cell_side_angstrom": 13.651, "positions_angstrom": {"As": [[1.756, 1.739, 10.529], [13.352, 5.2, 9.934], [3.56, 0.147, 6.152], [8.481, 10.236, 4.047], [5.474, 6.706, 5.293], [3.746, 12.875, 9.015], [7.615, 7.359, 2.201], [5.595, 10.378, 11.039], [6.86, 11.047, 7.34], [10.309, 2.464, 2.848], [3.104, 10.699, 8.07], [10.551, 12.29, 4.332], [9.055, 5.459, 2.684], [3.275, 7.402, 6.262], [13.459, 10.36, 6.316], [12.372, 7.172, 2.331], [13.077, 1.647, 11.343], [4.25, 12.098, 1.057], [3.249, 11.371, 5.689], [5.721, 6.852, 12.221], [12.289, 3.015, 9.441], [11.472, 10.829, 1.053], [10.816, 0.299, 8.054], [5.556, 4.324, 2.202], [10.058, 11.639, 8.006], [6.175, 13.169, 8.381], [12.365, 8.084, 12.338], [3.489, 11.637, 11.149], [10.932, 4.843, 13.417], [8.848, 8.316, 0.353], [9.842, 8.536, 5.346], [4.012, 1.046, 3.896]], "Se": [[7.02, 1.386, 1.425], [2.196, 5.004, 3.655], [6.457, 0.354, 11.933], [1.257, 0.617, 6.633], [6.112, 9.589, 3.889], [3.961, 7.531, 1.835], [1.078, 10.139, 2.719], [13.564, 6.24, 6.447], [2.469, 7.899, 9.975], [5.994, 7.647, 8.659], [8.924, 9.549, 10.936], [6.418, 4.483, 5.867], [1.546, 1.3, 0.816], [2.412, 9.006, 13.141], [4.057, 3.565, 13.13], [10.479, 13.047, 11.597], [7.603, 0.718, 5.212], [7.685, 3.82, 12.602], [9.99, 2.889, 10.231], [7.699, 11.498, 0.586], [2.92, 3.6, 6.909], [10.454, 3.711, 6.342], [11.911, 8.406, 8.666], [13.554, 11.659, 9.893], [0.679, 5.038, 0.174], [5.521, 3.641, 9.589], [13.254, 3.393, 4.23], [9.486, 6.318, 9.923], [11.391, 0.92, 1.37]], "Si": [[2.899, 1.492, 12.638], [12.161, 13.458, 10.072], [11.42, 2.186, 4.901], [10.942, 7.189, 0.398], [12.0, 5.058, 5.231], [3.846, 6.883, 8.478], [12.202, 10.652, 8.321], [0.172, 12.631, 5.518], [11.607, 10.131, 4.821], [10.725, 8.147, 10.611], [12.804, 5.695, 12.217], [12.017, 12.663, 2.475], [5.573, 11.261, 5.372], [0.675, 12.373, 3.189], [5.3, 9.874, 8.687], [12.506, 9.51, 2.73], [8.041, 2.018, 3.389], [9.222, 11.699, 10.252], [2.013, 5.456, 5.854], [7.326, 4.248, 3.789], [5.745, 4.561, 11.667], [9.251, 10.229, 1.714], [5.939, 13.218, 4.141], [10.701, 6.67, 3.974], [1.793, 4.147, 10.416], [2.677, 13.492, 2.282], [5.804, 6.408, 1.001], [6.898, 12.29, 10.439], [4.303, 5.899, 3.397], [2.428, 5.162, 12.402], [9.56, 4.712, 11.521], [11.776, 0.04, 5.84], [4.381, 13.275, 12.619], [6.372, 12.876, 1.877], [3.515, 4.605, 8.876], [3.317, 7.338, 12.093]]}}, "run_times": ["melt and quench on a learned NEP in LAMMPS, and an anneal on PET-MAD-S 1.6, 6 runs (97 to 103 atoms): 1,093 to 1,245 s each on 4 vCPUs (AMD EPYC).", "r²SCAN+rVV10 relaxation in VASP, 6 runs (97 to 103 atoms): 298 to 1,197 s each on 16 vCPUs (AMD EPYC, Intel Xeon).", "r²SCAN response to a field in VASP, with no result, 2 runs: 116 to 204 s each on 16 vCPUs (AMD EPYC).", "r²SCAN+rVV10 elastic constants in VASP, 6 runs (97 to 103 atoms): 565 to 989 s each on 16 vCPUs (AMD EPYC, Intel Xeon).", "HSE06 levels in VASP, 4 runs (97 to 103 atoms): 137 to 1,381 s each on 16 vCPUs (AMD EPYC, Intel Xeon).", "r²SCAN optical spectrum in VASP, 4 runs (97 to 103 atoms): 397 to 598 s each on 16 vCPUs (AMD EPYC, Intel Xeon).", "r²SCAN response to a field in VASP, 2 runs (97 to 103 atoms): 1,421 to 1,998 s each on 16 vCPUs (AMD EPYC).", "r²SCAN+rVV10 force constants in VASP, 2 runs (97 to 103 atoms): 461 to 719 s each on 16 vCPUs (AMD EPYC)."]}